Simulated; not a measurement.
{"material": "amorphous SiO₂/largely crystalline HfO₂ with an oxide layer of Ac, at 3.6×10¹⁴ cations/cm²", "family": "thinner and thicker dipole layers between amorphous silica and largely crystalline hafnia", "design": {"dopant": "Ac", "codopant": null, "share": 50, "cations": 4}, "added_cations_1e14_per_cm2": {"Ac": 3.63}, "method": "Learned potentials made this structure. NEP89 quenched the two films, and PET-MAD relaxed them, and then, with every mass set to 25 u, melted the middle of the stack at 5000 K, held it at 3200 K for 4.5 ps, cooled it to 1400 K in 9 ps and then to 100 K, and relaxed it. r²SCAN at 500 eV (PAW, Γ point, dipole correction) then relaxed it for up to 12 steps, towards 0.12 eV/Å. Atoms tagged 0 stayed where the potentials put them, and those tagged 2 moved as one body. The undoped stacks' and crystalline oxides' values were calculated beforehand in the DFT code, with the same PAW files. A threshold shift is the vacuum step of a blank, which is the same stack with a layer of HfO₂, less this stack's. The blank's layer has as many cations as this one. What HSE06 adds to the blank is taken from a blank with eight. No cell was tested for whether bonds still join the silica to the hafnia.", "check_against_measurements": "At this dose the method failed its check. With La, Al and Y, mean shifts from the blank were 0.165 V off, where predicting no shift gives 0.166, though the three came out in the measured order. From the stack with no layer, which wasn't the check's zero, they were 0.05 V off. The measured values were interpolated or scaled from other doses, and the other elements and quantities are unchecked at this one. No measured shift was compared for Ac.", "limits": "There is no silicon channel, gate metal or fixed charge, and the layer was put at the interface by hand. The potentials have no explicit long-range electrostatics. PET-MAD's energies favour large dipoles more than r²SCAN's do, so it probably exaggerates differences between layers. The slab's free faces can set its gap. The melt's height is fixed by an assumed volume for each oxide, which the added thickness mostly repeats.", "note": "This is one small glass. Its step scatters from glass to glass by 0.6 to 1.2 V, depending on the layer, so only the mean of many is a prediction. A state's shares are as the DFT code divides it among the atoms, and another division would give other shares.", "zero_of_the_shifts": "The blank only adds HfO₂ to HfO₂, which should shift nothing, yet its vacuum step lies 0.21 ± 0.05 V from that of the stack with no layer, for an unknown cause. So the zero of these shifts is unsure by about that much, and those from the blank were mostly more negative than the measured ones.", "threshold_shift_of_all_cells_V": {"mean": -0.321, "standard_error": 0.074, "cells": 128, "mean_from_the_stack_with_no_layer": -0.108}, "r2SCAN": {"vacuum_step_hafnia_less_silica_eV": -1.447, "slab_gap_eV": 3.855, "highest_filled_state_shares": {"O": 0.93, "Si": 0.02, "Hf": 0.01, "Ac": 0.04}, "lowest_empty_state_shares": {"O": 0.39, "Si": 0.0, "Hf": 0.61, "Ac": 0.0}, "threshold_shift_V": 0.788, "largest_force_left_eV_per_angstrom": 0.116, "dopants": {"Ac": {"effective_coordination_number": 5.11, "oxygen_bond_angstrom": 2.502, "share_of_its_oxygens_on_Si": 0.59, "share_of_its_oxygens_on_Hf": 0.47}}, "Si_O_Si_bridges": 43, "oxygens_on_one_Si": 10, "O_O_bonds": 0}, "structure_from_the_learned_potentials": {"cell_angstrom": [10.5, 10.5, 28.0], "elements": "O O Si O O Si O O O O Si Si O Si O O Si Si Si O Si O O O Si Si O O O O Si Si O O O O Si O O O O O Si O Si Si O Si O O O O Si O O O O O O O O Si O Si Si Si O O Si O O O O O Hf O O O O O O Hf Hf Hf Hf O Hf Hf O O O O O O O Hf O Hf O O O O O O Hf O Hf Hf O O Hf O Hf O O O O O Hf Hf Hf O O Hf O O O Hf O O O Hf Hf O O Hf O O O O Hf Hf O O O O O O Ac O O Ac Ac Ac", "tags": "1001110011011110011100101001010001101000000101000011000101100111111101012112212121111221111122222121122112221122212211111111222211122122121122221111111111", "positions_angstrom": [[9.172, 7.063, 11.257], [4.109, 6.675, 7.368], [1.584, 4.051, 7.891], [0.596, 8.456, 12.634], [6.77, 5.987, 11.257], [1.543, 3.951, 11.158], [2.352, 7.379, 5.615], [8.678, 5.124, 7.508], [4.318, 1.634, 10.168], [8.775, 3.592, 9.585], [1.629, 8.667, 6.335], [8.227, 5.948, 11.967], [2.423, 8.907, 14.936], [1.528, 9.031, 9.475], [6.742, 0.304, 12.544], [1.655, 8.47, 7.962], [7.398, 9.168, 8.424], [3.388, 10.168, 15.189], [7.867, 0.115, 11.343], [2.765, 3.005, 11.724], [3.836, 0.393, 6.193], [2.869, 3.189, 7.423], [4.234, 8.177, 12.463], [0.127, 3.354, 7.727], [3.961, 8.21, 10.879], [7.943, 5.652, 6.144], [7.91, 9.407, 5.324], [0.017, 8.99, 10.052], [6.96, 10.434, 7.504], [2.379, 8.111, 10.501], [5.672, 6.67, 7.788], [6.789, 10.482, 5.883], [5.194, 10.15, 5.643], [2.145, 0.048, 9.55], [2.86, 0.86, 14.278], [5.534, 3.272, 6.549], [9.977, 8.458, 11.503], [0.074, 8.82, 5.847], [6.182, 8.06, 8.484], [6.534, 6.389, 6.456], [7.602, 4.289, 5.272], [2.514, 9.981, 5.941], [3.943, 3.288, 6.194], [4.474, 9.541, 10.051], [9.007, 8.393, 6.05], [6.468, 1.771, 13.421], [3.984, 0.674, 7.798], [2.973, 6.073, 6.362], [8.116, 2.613, 7.175], [3.692, 1.853, 5.439], [0.247, 2.883, 11.364], [1.713, 4.234, 9.544], [9.042, 3.619, 8.023], [3.614, 4.779, 5.54], [7.008, 1.477, 5.239], [4.522, 6.808, 10.31], [8.846, 6.849, 5.497], [1.375, 5.219, 12.103], [8.771, 4.394, 11.95], [8.65, 8.45, 7.648], [5.913, 5.393, 8.756], [3.751, 0.357, 9.374], [8.508, 1.583, 11.08], [9.168, 3.069, 11.046], [4.308, 2.784, 11.303], [5.526, 5.56, 10.31], [8.053, 6.302, 13.522], [4.848, 4.194, 10.74], [7.038, 2.917, 6.009], [7.545, 9.814, 9.944], [1.665, 5.462, 7.113], [7.903, 2.47, 13.536], [0.456, 5.927, 22.755], [9.652, 4.214, 17.216], [3.074, 4.124, 18.626], [8.096, 7.668, 20.746], [5.376, 0.673, 20.941], [1.754, 2.714, 18.024], [8.14, 2.416, 22.7], [3.737, 9.426, 19.014], [0.45, 2.427, 22.76], [5.186, 9.356, 17.354], [2.748, 7.47, 18.655], [0.043, 6.179, 17.301], [5.38, 6.023, 16.925], [0.449, 9.43, 22.761], [6.848, 4.168, 22.328], [7.807, 7.677, 18.611], [6.584, 9.325, 18.898], [3.448, 0.208, 16.803], [7.053, 4.16, 16.514], [6.788, 5.873, 18.502], [8.096, 4.166, 20.742], [8.14, 9.413, 22.706], [5.375, 4.173, 20.938], [1.598, 7.678, 22.332], [0.126, 0.675, 20.944], [2.724, 0.815, 18.582], [2.846, 7.684, 20.745], [4.037, 2.326, 19.084], [9.123, 9.399, 19.066], [8.096, 0.665, 20.748], [5.375, 7.676, 20.94], [9.295, 5.992, 19.094], [5.763, 2.622, 16.757], [0.123, 7.678, 20.945], [4.26, 2.424, 21.227], [6.846, 7.668, 22.331], [8.901, 0.719, 17.154], [4.363, 4.125, 17.044], [1.596, 0.678, 22.335], [8.145, 5.912, 22.701], [9.511, 2.422, 21.229], [9.292, 2.438, 19.105], [5.699, 2.421, 22.755], [2.892, 9.429, 22.705], [5.215, 6.155, 14.992], [10.204, 9.728, 15.272], [8.059, 4.233, 18.564], [10.139, 9.445, 17.158], [10.406, 2.181, 17.327], [10.483, 2.331, 15.345], [1.076, 8.037, 17.727], [7.647, 0.674, 18.698], [2.847, 4.176, 20.742], [2.897, 5.928, 22.696], [2.894, 2.431, 22.704], [9.513, 5.922, 21.229], [6.811, 2.626, 18.585], [3.976, 7.551, 17.116], [4.108, 5.908, 19.101], [9.509, 9.425, 21.232], [6.845, 0.668, 22.332], [6.045, 0.68, 17.359], [5.703, 5.922, 22.752], [4.264, 5.925, 21.223], [6.497, 7.844, 16.803], [0.125, 4.173, 20.944], [1.716, 5.631, 18.309], [0.886, 0.379, 17.961], [1.601, 4.175, 22.33], [4.259, 9.425, 21.23], [5.698, 9.421, 22.758], [2.846, 0.682, 20.748], [5.865, 1.844, 14.931], [5.309, 2.436, 12.499], [0.426, 5.911, 15.392], [8.972, 9.65, 12.063], [8.969, 4.209, 14.721], [9.097, 7.626, 17.037], [4.946, 9.59, 15.232], [6.16, 7.946, 13.966], [1.98, 6.915, 13.76], [0.609, 0.532, 13.713]]}, "structure_after_r2SCAN": {"cell_angstrom": [10.5, 10.5, 28.0], "elements": "O O Si O O Si O O O O Si Si O Si O O Si Si Si O Si O O O Si Si O O O O Si Si O O O O Si O O O O O Si O Si Si O Si O O O O Si O O O O O O O O Si O Si Si Si O O Si O O O O O Hf O O O O O O Hf Hf Hf Hf O Hf Hf O O O O O O O Hf O Hf O O O O O O Hf O Hf Hf O O Hf O Hf O O O O O Hf Hf Hf O O Hf O O O Hf O O O Hf Hf O O Hf O O O O Hf Hf O O O O O O Ac O O Ac Ac Ac", "tags": "1001110011011110011100101001010001101000000101000011000101100111111101012112212121111221111122222121122112221122212211111111222211122122121122221111111111", "positions_angstrom": [[9.134, 6.892, 11.124], [4.109, 6.675, 7.368], [1.584, 4.051, 7.891], [0.544, 8.22, 12.57], [6.709, 5.929, 11.275], [1.51, 3.916, 11.127], [2.352, 7.379, 5.615], [8.678, 5.124, 7.508], [4.257, 1.619, 10.131], [8.708, 3.488, 9.56], [1.629, 8.667, 6.335], [8.197, 5.822, 11.912], [2.072, 8.953, 14.922], [1.489, 9.005, 9.474], [6.66, 0.157, 12.447], [1.655, 8.47, 7.962], [7.398, 9.168, 8.424], [3.25, 10.057, 15.044], [7.861, -0.001, 11.336], [2.728, 2.989, 11.705], [3.836, 0.393, 6.193], [2.869, 3.189, 7.423], [4.166, 8.125, 12.451], [0.127, 3.354, 7.727], [3.909, 8.179, 10.87], [7.943, 5.652, 6.144], [7.91, 9.407, 5.324], [-0.029, 8.916, 10.031], [6.96, 10.434, 7.504], [2.337, 8.075, 10.479], [5.672, 6.67, 7.788], [6.789, 10.482, 5.883], [5.194, 10.15, 5.643], [2.096, 0.029, 9.544], [2.855, 0.731, 14.063], [5.534, 3.272, 6.549], [9.933, 8.279, 11.444], [0.074, 8.82, 5.847], [6.182, 8.06, 8.484], [6.534, 6.389, 6.456], [7.602, 4.289, 5.272], [2.514, 9.981, 5.941], [3.943, 3.288, 6.194], [4.426, 9.514, 10.044], [9.007, 8.393, 6.05], [6.365, 1.592, 13.341], [3.984, 0.674, 7.798], [2.973, 6.073, 6.362], [8.116, 2.613, 7.175], [3.692, 1.853, 5.439], [0.233, 2.831, 11.267], [1.717, 4.237, 9.527], [9.042, 3.619, 8.023], [3.614, 4.779, 5.54], [7.008, 1.477, 5.239], [4.494, 6.792, 10.281], [8.846, 6.849, 5.497], [1.308, 5.177, 12.068], [8.686, 4.249, 11.904], [8.65, 8.45, 7.648], [5.913, 5.393, 8.756], [3.708, 0.326, 9.364], [8.569, 1.438, 11.085], [9.15, 2.952, 10.997], [4.256, 2.755, 11.272], [5.476, 5.533, 10.298], [8.074, 6.18, 13.463], [4.793, 4.168, 10.712], [7.038, 2.917, 6.009], [7.54, 9.767, 9.923], [1.665, 5.462, 7.113], [7.793, 2.268, 13.486], [0.202, 5.586, 22.58], [9.421, 3.894, 17.078], [2.866, 3.808, 18.449], [7.842, 7.327, 20.571], [5.122, 0.332, 20.766], [1.498, 2.392, 17.99], [7.887, 2.075, 22.525], [3.491, 9.103, 18.819], [0.197, 2.086, 22.585], [4.967, 9.048, 17.211], [2.537, 7.136, 18.473], [-0.151, 5.858, 17.19], [5.196, 5.696, 16.656], [0.195, 9.088, 22.586], [6.595, 3.826, 22.152], [7.576, 7.35, 18.433], [6.348, 8.985, 18.758], [3.363, 0.118, 16.657], [6.782, 3.864, 16.365], [6.553, 5.562, 18.319], [7.843, 3.824, 20.567], [7.887, 9.072, 22.531], [5.122, 3.832, 20.762], [1.344, 7.337, 22.157], [-0.128, 0.334, 20.769], [2.487, 0.52, 18.413], [2.592, 7.343, 20.57], [3.838, 2.014, 18.913], [8.907, 9.068, 18.884], [7.842, 0.323, 20.573], [5.122, 7.335, 20.764], [9.049, 5.654, 18.947], [5.51, 2.288, 16.625], [-0.13, 7.336, 20.77], [4.007, 2.082, 21.052], [6.593, 7.327, 22.156], [8.711, 0.392, 16.993], [4.111, 3.832, 16.839], [1.342, 0.336, 22.16], [7.892, 5.571, 22.526], [9.258, 2.081, 21.054], [9.045, 2.093, 18.948], [5.446, 2.08, 22.58], [2.638, 9.088, 22.53], [5.017, 5.968, 14.756], [9.779, 9.357, 15.068], [7.802, 3.914, 18.375], [9.922, 9.102, 16.933], [10.196, 1.854, 17.179], [10.356, 2.037, 15.24], [0.864, 7.699, 17.566], [7.454, 0.339, 18.515], [2.593, 3.834, 20.566], [2.643, 5.587, 22.521], [2.64, 2.09, 22.528], [9.26, 5.58, 21.054], [6.58, 2.293, 18.415], [3.757, 7.197, 16.932], [3.879, 5.575, 18.957], [9.256, 9.083, 21.057], [6.591, 0.327, 22.157], [5.91, 0.324, 17.169], [5.449, 5.58, 22.576], [4.01, 5.583, 21.048], [6.289, 7.548, 16.635], [-0.128, 3.831, 20.768], [1.502, 5.304, 18.197], [0.72, 0.037, 17.661], [1.347, 3.834, 22.155], [4.005, 9.084, 21.055], [5.445, 9.08, 22.583], [2.593, 0.341, 20.573], [5.707, 1.522, 14.815], [5.277, 2.371, 12.433], [0.35, 5.608, 15.328], [8.898, 9.448, 12.035], [8.902, 4.005, 14.594], [8.881, 7.272, 16.882], [4.71, 9.283, 15.12], [6.193, 7.832, 13.88], [2.023, 6.747, 13.786], [0.518, 0.176, 13.645]]}, "run_times": ["melt and quench of 2 cells with the learned potential PET-MAD, 64 runs (154 atoms): 1,925 to 4,629 s each on 4 vCPUs (AMD EPYC, Intel Xeon).", "r²SCAN relaxation, 128 runs (154 atoms): 229 to 1,231 s each on 16 vCPUs (AMD EPYC, Intel Xeon).", "HSE06 single point, 4 runs (154 atoms): 626 to 1,275 s each on 16 vCPUs (AMD EPYC)."]}